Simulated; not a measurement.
{"formula": "Mg3RuPd2Ga3", "space_group": "P-62m", "property": "optical response and colour of a metal", "method": {"name": "r²SCAN", "program": "dft", "known_error": "In our tests on 21 metals, its reflectance near 633 nm missed the measured one by 4 percentage points in the median, but by 19 to 28 in copper, TiN and AuAl₂, and in an earlier test by 38 in VN."}, "notes": ["The spectrum is that of independent particles, without local fields or spin–orbit coupling. The free electrons' damping isn't calculated, but taken as 0.1 eV. The transitions between bands are smeared by 0.1 eV, and their lifetimes, which would smooth peaks and dips, are left out.", "A reflectance is a flat surface's at normal incidence, and the colour is that of its mirror reflection in daylight. They and ε are means over polarisations. The film is free-standing and has that mean ε, and the sunlight is AM1.5G. The sphere is far smaller than the wavelength, and a value for a range is a mean over photon energy.", "The lowest plasmon is taken as the first energy at which ε₁ rises through zero with an ε₂ under 2, or under 5 if that zero is sharp. The strongest peak of energy loss can lie far higher. Over 8 eV ε₁ often grazes zero, so the plasmon can be many eV wide, and another zero could have counted. Its energy hasn't been tested against measurement."], "structure": {"cell": {"a": 7.27, "c": 3.163}, "sites": [["Mg", "3f", 0.3878, 0, 0], ["Ru", "1a", 0, 0, 0], ["Pd", "2d", "1/3", "2/3", 0.5], ["Ga", "3g", 0.7251, 0, 0.5]], "relaxed_in": "r²SCAN", "starting_structure": "a calculated one from the Alexandria database"}, "values": {"unscreened_plasma_energy_of_free_electrons_eV": 4.1, "polarisation_of_plasmon_and_onset": "none, as they are those of the mean ε", "lowest_plasmon_eV": 15.23, "interband_onset_eV": null, "reflectance_percent": {"450 nm": 55, "550 nm": 57, "633 nm": 61, "650 nm": 62}, "permittivity_at_633_nm": {"ε1": -7.6, "ε2": 15}, "interband_ε2": {"0.5 eV": 116, "0.75 eV": 85, "1 eV": 44, "1.25 eV": 29, "1.5 eV": 24, "2 eV": 14, "3 eV": 12, "5 eV": 6.5}, "plasmonic_quality_−ε1/ε2_at_633_nm": 0.51, "colour_CIELAB": {"L*": 80, "a*": 1, "b*": 2, "C*": 2}, "sunlight_absorbed_by_an_opaque_piece_percent": 35, "daylight_through_a_10_nm_film_percent": 30, "width_of_hyperbolic_range_eV": 0.0, "absorption_of_a_small_sphere_in_water_um2_per_um3": {"400 to 700 nm": 19, "700 to 1350 nm": 4.5}, "mean_interband_ε2_from_800_to_2500_nm": 58}, "ground_state": {"method": "r²SCAN", "program": "dft", "energy_above_hull_meV_per_atom": 60, "magnetic_order": "none"}, "notes_on_the_results": {"notes": ["The free electrons' plasma energy is 4.10 eV (4.0 across c and 4.2 along c). The mean ε₁ first rises through zero at 0.39 eV, but with an ε₂ of 110 that is too damped to count as a plasmon. The lowest zero that is sharp, or has little loss, is the plasmon at 15.23 eV.", "Up to 8 eV, the mean ε₂ of the transitions between bands has local peaks of 127 at 0.6 eV and 11 at 3.8 eV. It is already over 1 at 0.3 eV, the lowest energy that is looked at, so no onset is given. A clear window, in which it stays under 1 just above the plasmon, is looked for only where the plasmon lies under 5 eV.", "At 633 nm, by axis, ε is −11 + 16i across c and −1.7 + 13i along c. Depending on the polarisation, it reflects 66% across c and 50% along c, a contrast of 16 points.", "Between 0.5 and 5 eV, a small sphere of it in water absorbs with its most prominent peak at 3.40 eV, where its cross-section for each volume is 42 μm² per μm³ and ε is −1.1 + 7.0i for the polarisation that absorbs most. By 5 eV that cross-section has risen further, to 79. The sphere's plasmon needs ε₁ near −3.5 and a small ε₂.", "From 2.01 eV to 2.62 eV, ε₁ is negative for one polarisation and positive for another, and that is the widest of several such stretches. But to count as hyperbolic it has to be larger in size than ε₂ in both, and no such range is 0.05 eV wide. Within that stretch it comes nearest at 2.24 eV, where ε is −8.1 + 13i across c and 6.0 + 16i along c."]}, "run_times": {"this_property": ["r²SCAN single point with independent-particle optics (9 atoms, 504 k-points, 121 bands, k·p interpolation between the k-points): 84 s on 4 vCPUs (AMD EPYC)."]}}